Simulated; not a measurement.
{"material": "amorphous In₁₀S₇₁Se₁₉", "nominal_atomic_percent": {"In": 10.0, "S": 71.0, "Se": 19.0}, "how_its_cells_were_made": "A learned potential (a NEP) cooled 6 melts of about 100 atoms (starting temperature 1200 K) at 0.7 K/ps, under 0.3 GPa, and another, PET-MAD, annealed them. VASP, in r²SCAN+rVV10 without spin, then relaxed each glass's atoms and volume at 0 K. The melts were cooled under a load, which was chosen to bring six trial glasses near their measured densities. So fast a quench leaves more disorder than a real glass has, and the composition may really crystallise or unmix.", "cell": "Number 2 of 6. One cell's values scatter about the glass's.", "atoms_in_the_cell": {"In": 10, "S": 71, "Se": 19}, "structure": {"method": "A learned potential's quench, last relaxed in r²SCAN+rVV10 by our DFT code.", "cubic_cell_side_angstrom": 14.182, "positions_angstrom": {"In": [[2.72, 8.2, 10.91], [6.14, 9.65, 11.08], [7.98, 12.77, 10.02], [0.62, 7.63, 7.62], [11.31, 6.98, 8.66], [9.43, 9.62, 10.58], [8.23, 11.42, 13.38], [3.71, 4.98, 12.73], [13.18, 7.93, 11.43], [0.79, 5.03, 9.74]], "S": [[5.51, 4.59, 10.67], [8.84, 11.55, 1.56], [3.94, 13.76, 2.67], [2.77, 9.68, 12.92], [3.29, 0.62, 6.37], [0.59, 12.52, 8.88], [2.27, 5.95, 8.02], [14.08, 11.27, 12.25], [12.8, 9.95, 1.89], [4.95, 11.66, 5.33], [2.93, 2.55, 6.94], [12.78, 1.95, 12.71], [0.72, 7.15, 2.94], [2.71, 12.42, 1.79], [7.58, 10.51, 9.1], [12.6, 5.68, 10.39], [13.36, 1.72, 3.41], [5.8, 2.57, 11.05], [8.76, 5.45, 10.51], [2.84, 10.4, 7.56], [5.9, 12.97, 2.33], [2.23, 11.04, 3.26], [12.97, 9.89, 6.17], [7.15, 5.61, 11.65], [4.5, 9.98, 6.51], [11.31, 12.07, 8.05], [11.36, 7.77, 3.93], [4.82, 3.58, 2.15], [6.66, 1.32, 0.31], [10.97, 9.23, 2.55], [3.3, 9.3, 2.91], [8.37, 12.22, 5.76], [2.08, 8.18, 1.73], [11.68, 9.26, 9.82], [2.31, 0.13, 11.1], [0.94, 5.26, 2.2], [1.79, 3.99, 3.62], [11.02, 2.87, 9.14], [6.95, 0.51, 2.21], [9.67, 2.7, 13.57], [0.73, 2.62, 9.49], [1.39, 2.92, 0.05], [2.23, 13.42, 12.94], [4.88, 7.98, 9.9], [5.02, 5.7, 4.96], [13.98, 3.57, 13.08], [12.03, 13.09, 1.39], [11.02, 5.86, 13.45], [1.47, 13.87, 5.88], [13.02, 11.83, 2.69], [9.48, 1.96, 10.01], [11.61, 5.98, 2.88], [5.96, 7.15, 3.88], [8.07, 8.85, 6.14], [12.69, 6.77, 6.69], [10.03, 4.2, 7.82], [0.24, 12.99, 13.32], [0.3, 14.08, 7.54], [3.06, 2.63, 13.05], [1.68, 6.11, 11.89], [9.81, 12.13, 11.58], [10.25, 2.31, 4.81], [9.45, 6.33, 0.45], [9.8, 5.27, 2.26], [11.43, 1.99, 0.12], [0.66, 8.98, 9.79], [8.11, 10.55, 4.78], [2.48, 12.82, 9.69], [2.73, 2.5, 9.0], [11.16, 14.03, 8.23], [0.75, 9.74, 13.35]], "Se": [[5.72, 3.76, 4.14], [11.05, 4.09, 5.88], [11.89, 11.68, 5.85], [5.01, 6.5, 0.13], [1.2, 9.74, 6.04], [12.61, 7.41, 13.86], [8.7, 7.13, 8.99], [6.05, 1.53, 9.12], [5.67, 11.73, 12.63], [0.09, 3.3, 4.79], [8.74, 0.55, 8.38], [11.99, 0.92, 4.89], [8.09, 7.37, 4.52], [9.95, 13.38, 2.06], [5.75, 13.6, 10.91], [6.2, 13.02, 6.42], [8.14, 8.82, 12.69], [8.36, 0.91, 13.16], [6.2, 4.54, 0.71]]}}, "density": {"method": "The volume that VASP's r²SCAN+rVV10 gave after the learned potential's quench.", "known_error": "It was about 4% under the measured density in 32 chalcogenide glasses and films.", "g_per_cm3": 2.87}, "thermal_conductivity": {"method": "Calculated by the harmonic theory of Allen and Feldman, in r²SCAN+rVV10 without spin, by our plane-wave PAW DFT code. That relaxed the cell's atoms again at its volume, to 0.003 eV/Å, and found its force constants by perturbation theory, at 300 eV and Γ. They were interpolated to 4×4×4 wavevectors, with the long-ranged forces of the Born charges. A mode's diffusivity sums its couplings to the others by the heat flux, and we gave that sum's delta function a Gaussian's standard deviation of 0.56 meV, which is four spacings of the lower half of the modes. The modes have Bose–Einstein statistics, and the structure is frozen at every temperature. Anharmonicity, the long free paths of sound waves, any electrons' heat and a film's interfaces are left out.", "known_error": "It usually reads low, and it failed its check on changes. For about 35 chalcogenide glasses and films at room temperature, it gave a median of about 0.75 of the measured value, and 0.6 to 1.15 for eight in ten. Most bulk selenides read about 0.7, as did Ge₂Sb₂Te₅, the best-measured film, while one laboratory's films and two Te-rich glasses mostly read high. It followed the changes among bulk Ge–Ga–Se glasses, but among like tellurides it did worse than assuming none. Other temperatures are unchecked, and many such glasses soften or crystallise below 600 K.", "cautions": ["Some of these results are doubtful; see the notes after them."], "at_300_k_w_per_m_k": 0.147, "along_x_y_and_z_at_300_k_w_per_m_k": [0.158, 0.172, 0.112], "by_temperature_w_per_m_k": {"100 K": 0.132, "150 K": 0.141, "200 K": 0.144, "250 K": 0.146, "300 K": 0.147, "400 K": 0.149, "500 K": 0.149, "600 K": 0.149}, "notes_on_the_results": {"cautions": ["In this cell, some interpolated modes away from Γ are imaginary, and are left out."]}}, "dielectric_response": {"method": "Perturbation theory in r²SCAN+rVV10 by our DFT code, on one shifted k-point, with the ions' part from the harmonic modes at Γ. One soft mode can dominate that part in a cell.", "known_error": "These weren't checked against measurements, and defect levels in a quenched cell's gap can inflate them. In 99 chalcogenide cells the electronic constant was a median 6% above that of a method in VASP, and the static one 9%.", "electronic_dielectric_constant": 5.49, "static_dielectric_constant": 11.0, "mean_born_charges_e": {"In": 2.59, "S": -0.32, "Se": -0.17}}, "run_times": ["r²SCAN+rVV10 relaxation, perturbation theory with a field and Allen–Feldman sums in our DFT code (100 atoms): 667 s on 16 vCPUs (AMD EPYC)."]}